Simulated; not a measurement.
{"formula": "SrNbO2N", "space_group": "Ima2", "property": "large polarons", "method": {"name": "r²SCAN, by Fröhlich's model and Feynman's solution of it, from the band masses, the Born charges and the vibrations at Γ", "program": "dft", "known_error": "In our tests on six simple semiconductors and halides, the electrons' coupling lay within 20% of the value that follows from measurements in five (listed by Devreese, arXiv:cond-mat/0004497) and was half of it in CuCl (whose measured phonon we took from memory), and holes, edges of d or f bands and compounds of Pb, Bi or Po weren't tested."}, "notes": ["Masses are in electron masses, at the polar phonons' energy from each band edge, and α is the Fröhlich coupling. The model leaves out short-range forces, which can trap a carrier whatever its α.", "Here k is in the reciprocal vectors of the cell that is given.", "The remaining notes are on the crystal's structure and ground state.", "The gap in r²SCAN is typically 20 to 30% too narrow, by our tests."], "caution": "Some of these results are doubtful; see the notes after them.", "structure": {"cell": {"a": 7.995, "b": 5.768, "c": 5.832}, "sites": [["Sr", "4a", 0, 0, 0], ["Nb", "4b", 0.25, 0.0134, 0.5003], ["O", "4a", 0, 0, 0.4517], ["O", "4b", 0.25, 0.7204, 0.6688], ["N", "4b", 0.25, 0.2218, 0.7397]], "relaxed_in": "r²SCAN", "starting_structure": "a calculated one from the Open Quantum Materials Database"}, "values": {"electron_frohlich_coupling": null, "electron_polaron_binding_meV": null, "electron_polaron_mass_m_e": null, "hole_frohlich_coupling": null, "hole_polaron_binding_meV": null, "hole_polaron_mass_m_e": null, "mean_longitudinal_polar_phonon_meV": null}, "ground_state": {"method": "r²SCAN", "program": "dft", "energy_above_hull_meV_per_atom": 0, "magnetic_order": "none"}, "notes_on_the_results": {"notes": ["A vibration at Γ is imaginary, at 83i cm⁻¹, so the crystal would distort. That vibration's kinetic energy is 70% O, 18% N and 11% Sr.", "ε∞ is 5.91. What follows is for the undistorted crystal, and leaves out any vibration that stays imaginary with the long wave's own field. By the others, 1/ε∞ − 1/ε₀, as a mean over directions, is 0.141. The longitudinal polar modes that screen most lie between 50 and 112 meV. Of all this, only ε∞ counts as a value.", "Electrons, at Γ: the conductivity mass is 0.58, and α uses ⟨√m⟩² = 0.60. Summed over the polar modes, α is 1.51, and with a mean phonon of 74 meV the length √(ħ/2mω) is 9.2 Å. The polaron is bound by 115 meV, and its mass is 0.78. None of these numbers for the electrons counts as a value, since the crystal would distort.", "Holes, at a point near k = (0.05, 0.14, 0): the conductivity mass is 1.4, and α uses ⟨√m⟩² = 2.1. Summed over the polar modes, α is 2.87, and with a mean phonon of 76 meV the length √(ħ/2mω) is 4.9 Å. The polaron is bound by 225 meV, and its mass is 4.0. With the band's anisotropy, the coupling is taken to add to the polaron's mass as α = 4.40 would in a round band. By direction and band, the masses run from about 0.51 to 9.8 or more, so one mass stands for them only roughly. So heavy a carrier, with so short a length, may really be a small polaron, which this model doesn't describe. Another valley at the zone-boundary point k = (1, 0, 0), 0.06 eV further from the gap, is left out. None of these numbers for the holes counts as a value, since the crystal would distort."]}, "run_times": {"this_property": ["r²SCAN DFPT Γ-point phonons, permittivity and Born charges with their ground state (10 atoms, 5×5×5 k-mesh, further k-points of its own for the field's response): 34 s on 16 vCPUs (AMD EPYC).", "r²SCAN single point with band energies, 5 runs (10 atoms, 4×4×4 k-mesh): from 7 s (bands at 1 k-point) to 13 s (bands at 56 k-points) on 4 vCPUs (AMD EPYC), summing to 42 s.", "r²SCAN single point with band energies (10 atoms, 4×4×4 k-mesh, bands at 197 k-points): 10 s on 16 vCPUs (AMD EPYC).", "Together these used 15 vCPU-minutes."]}}